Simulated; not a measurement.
{"formula": "SrRhF6", "space_group": "Fm-3m", "property": "orbital make-up of the electronic states", "method": {"name": "r²SCAN, with Löwdin's projections of the states", "program": "our DFT code", "known_error": "In our tests on 61 crystals, our DFT code and VASP agreed within 0.05 eV on a centre and 1 point on a share nine times in ten, but another choice of orbitals often changes a share by 10 to 60% of itself, and typically moves a centre by 0.1 eV, or by 0.3 for an early metal's d and 0.7 for a metal's p."}, "notes": ["Our DFT code projects the states on free atoms' orbitals, made orthogonal by Löwdin's method, and our own script averages over energy, so counts and shares are approximate.", "A shell's centre is the mean energy of the middle 80% of its filled states, over all its element's atoms, and its marks are the means around their 10% and 90% points. Its count includes its share of the bonds, so a formally empty shell has one too.", "What a shell has below the lowest energy that is counted, as in the 2s bands of N, O and F, is left out, so its count can be short.", "Energies are from the valence-band top, and states are counted down to −12 eV. A shell may have gaps between its marks, so its centre is a mean and needn't be a level. Weight in a distant band can pull a mark far out, and the centre too.", "The shares of the highest filled and the lowest empty state are means over any states that are degenerate with them. Those within 0.3 eV can differ, since a flatter band nearby can outweigh that state.", "The rest of the states lies in shells that aren't named, such as most elements' outer s, or in no orbital, as between the atoms. Most metals' empty p shells aren't projected on, so their neighbours' counts and shares take in part of that weight.", "The empty d shell of Sr is projected on for the shares, and not for the counts.", "The d shell of Sr is wide enough to take in part of the neighbours' states, so its weight in the filled states can be too high.", "The remaining notes are on the crystal's structure and ground state.", "r²SCAN can choose the wrong magnetic order, or give one to a crystal that really has none."], "caution": "The crystal's structure or ground state is in some doubt; see the notes after the results.", "structure": {"cell": {"a": 8.626}, "sites": [["Sr", "4a", 0, 0, 0], ["Rh", "4b", 0.5, 0.5, 0.5], ["F", "24e", 0.2784, 0, 0]], "relaxed_in": "r²SCAN", "starting_structure": "a calculated one from the Alexandria database"}, "values": {"filled_shells": {"Rh 4d": {"electrons_per_atom": 6.6, "centre_eV": -3.32, "lower_mark_eV": -6.5, "upper_mark_eV": -0.1}, "F 2p": {"electrons_per_atom": 5.6, "centre_eV": -3.61, "lower_mark_eV": -5.7, "upper_mark_eV": -2.0}}, "shares_within_0.3_eV_of_the_valence_band_top_percent": {"Rh 4d": 61, "F 2p": 37, "Sr 4d": 1, "the rest": 1}, "shares_within_0.3_eV_of_the_conduction_band_bottom_percent": {"Rh 4d": 68, "F 2p": 29, "Sr 4d": 1, "the rest": 1}, "shares_of_the_highest_filled_state_percent": {"Rh 4d": 60, "F 2p": 39, "the rest": 1}, "shares_of_the_lowest_empty_state_percent": {"Rh 4d": 69, "F 2p": 28, "Sr 4d": 2, "the rest": 1}}, "ground_state": {"method": "r²SCAN", "program": "our DFT code", "energy_above_hull_meV_per_atom": 53, "magnetic_order": "antiferromagnetic"}, "notes_on_the_results": {"notes": ["The remaining notes are on the crystal's structure and ground state.", "The crystal lies 53 meV per atom above another structure of this formula, one built by analogy with a form of BaIrF₆, in space group R-3.", "Another structure of this formula, one from the Materials Project in space group R-3m, lies 47 meV per atom below the crystal.", "A distortion to a lower symmetry shifts atoms by up to 0.04 Å, which is averaged out in the structure that is given.", "Without a U, the gap in r²SCAN of a compound with moments on an open d shell can be several times too narrow.", "The ground state leaves out spin–orbit coupling, which is strong on Rh, and can change or remove the moments, and with them the order and any gap."]}, "run_times": {"this_property": ["Our DFT code, r²SCAN single point with density of states, 2 runs (16 atoms, 100 k-points, 567-point k-mesh for the density of states, spin-polarised): 36 to 39 s each on 16 vCPUs (AMD EPYC).", "Of these, the runs added for the analysis of the shells (methods run: r²SCAN) used 9.6 vCPU-minutes.", "Of these, the runs added for the analysis of the band edges (methods run: r²SCAN) used 10 vCPU-minutes.", "A calculation may also rest on runs that weren't added for it."]}}